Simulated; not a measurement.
{"formula": "BaLa2ZnS5", "space_group": "I4/mcm", "property": "point defect", "of": {"defect": "F on S's site", "site": ["S", "4c", 0, 0, 0]}, "method": {"name": "r²SCAN supercell at one k-point, searched from several starting structures in PBEsol, corrected for its size, and set against HSE06's band edges", "program": "VASP 6.6.1, with our DFT code for the band edges and the permittivity, and pydefect 0.10.1 for the correction", "known_error": "Twenty donors' levels were 0.15 eV from measured ones on average, but the seven deeper than 0.1 eV were 0.4 off and the worst 1.4; formation energies were 0.5 eV off for Schottky and Frenkel pairs, nearly all in halides, and a like calculation of neutral oxygen vacancies was 0.8 eV off."}, "notes": ["Charges from +1 to −1 were calculated, in a supercell of 72 atoms whose images lie 11.3 Å apart. There, at one mean-value k-point, away from Γ, VASP relaxed twelve defect structures with PBEsol, and then, with r²SCAN, the best at each charge that the defect held. A relaxation stops, often at its first step in the second functional, once it is predicted to gain under 4 meV more in the first or 8 meV in the second, and that gain is counted. One that runs out of steps may have up to 50 meV left. The size correction (after Kumagai and Oba) uses a static permittivity of 20 to 22 by axis. Of two sites it is on the one that is lowest at a charge of +1, by 0.07 eV in PBEsol. Its other charges were started only there, and on another site its levels may differ.", "Only the nearest neighbours are listed, so longer bonds may be left out.", "The remaining notes are on the crystal's structure and ground state.", "The gap in r²SCAN is typically 20 to 30% too narrow, by our tests."], "caution": "Some of these results are doubtful; see the notes after them.", "structure": {"cell": {"a": 8.009, "c": 13.671}, "sites": [["Ba", "4a", 0, 0, 0.25], ["La", "8h", 0.1632, 0.6632, 0], ["Zn", "4b", 0, 0.5, 0.25], ["S", "4c", 0, 0, 0], ["S", "16l", 0.1495, 0.6495, 0.3633]], "relaxed_in": "r²SCAN", "starting_structure": "a measured one from the Crystallography Open Database"}, "values": {"host_band_gap_eV": 2.33, "stable_charges": [1, 0], "transition_levels": [{"charges": "+1/0", "above_valence_band_eV": 2.32, "below_conduction_band_eV": 0.02, "kind": "shallow donor"}], "formation_energy_with_fermi_level_at_valence_band_top_eV": {"+1": -1.04, "0": 1.28}, "formation_energy_with_fermi_level_in_mid_gap_eV": 0.13, "growth_for_these_energies": {"favours_the_defect": "most", "chemical_potentials_from_elements_at_0_K_eV": {"F": -5.02, "S": -2.03}, "in_equilibrium_with": ["solid BaS from the Materials Project", "solid BaZn₁₃ from the Materials Project", "solid Ba₂ZnS₃ from the Materials Project", "solid LaSF from the Materials Project"]}}, "ground_state": {"method": "r²SCAN", "program": "our DFT code", "energy_above_hull_meV_per_atom": 0, "magnetic_order": "none"}, "notes_on_the_results": {"notes": ["Aligned by the mean electrostatic potential, HSE06's valence-band top lies 0.36 eV below r²SCAN's, and its conduction-band bottom 0.13 eV above r²SCAN's, whose gap is 1.84 eV with the supercell's settings. Unless it is said below, a deep level stays put while those edges move, so its depth changes by that edge's shift.", "The level (+1/0) is shallow: no deeper state of its electron was found by a search that began in PBEsol, and a hydrogen-like model with a calculated band mass of 0.54 free-electron masses binds it by roughly 0.017 eV.", "At a charge of +1, it has 2 La at 2.47 Å, 6 S at 3.07 to 3.56 Å and 2 Ba at 3.56 to 3.60 Å, where S had 4 La at 3.00 Å, 2 Ba at 3.42 Å and 8 S at 3.58 Å (of which 2 La are now 3.66 to 3.71 Å away and 2 S are now 3.98 Å away), and lies 0.7 Å off the site.", "Much of the conduction-band bottom lies on La, whose 4f levels r²SCAN misplaces, so the defect's levels are less sure than usual. At a charge of −1 the extra electrons spread widely from each of the search's usual starting structures that settled in PBEsol, whose conduction band lies too low. So four distorted starting structures were relaxed again at a k-point where that band lies 0.52 eV higher. None gave a settled structure with those electrons localised in the gap. A DX centre isn't ruled out.", "F₂ is taken as no richer than at 1000 K and 1 bar, and all else is at 0 K. With the Fermi level less than 1.04 eV above the valence-band top its energy is below zero, so it would form until it had pushed the Fermi level back."]}, "run_times": {"this_property": ["Our DFT code, r²SCAN single point (18 atoms, 3×3×3 k-mesh): 11 s on 4 vCPUs (AMD EPYC).", "Our DFT code, HSE06 single point with band energies (18 atoms, 3×3×3 k-mesh, bands at 1 k-point): 1.8 min on 16 vCPUs (AMD EPYC).", "Our DFT code, r²SCAN single point with band energies (18 atoms, 75 k-points, bands at 4 k-points): 19 s on 4 vCPUs (AMD EPYC).", "Our DFT code, r²SCAN DFPT Γ-point phonons, permittivity and Born charges with their ground state (18 atoms, 32 k-points, further k-points of its own for the field's response): 43 s on 16 vCPUs (AMD EPYC).", "pydefect, finite-size charge corrections, 13 runs: 2 to 5 s each on 4 vCPUs (AMD EPYC), summing to 44 s.", "Its runs, timed or not, include those on the perfect crystal, and any on an element, but not those behind its hull of competing phases."]}}